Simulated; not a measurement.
{"formula": "SbO2", "space_group": "C2/c", "property": "point defect", "of": {"defect": "C on O's site", "site": ["O", "8f", 0.1924, 0.4483, 0.6761]}, "method": {"name": "r²SCAN supercell at one k-point, searched from several starting structures in PBEsol, relaxed in VASP, given its energies by single points in our DFT code, corrected for its size, and set against HSE06's band edges", "program": "VASP 6.6.1 for the supercells' structures, with our DFT code for their energies, our DFT code for the band edges and the permittivity, and pydefect 0.10.1 for the correction", "known_error": "Twenty-four acceptors' levels were 0.26 eV from measured ones on average, and mostly too deep; formation energies were 0.5 eV off for Schottky and Frenkel pairs, nearly all in halides, and a like calculation of neutral oxygen vacancies was 0.8 eV off. All those tests but the oxygen vacancies' had VASP's energies for the supercells, and not our DFT code's. The cells weren't relaxed again in our DFT code, which would usually change the energies only slightly. A capture's relaxation and emission peak are more sensitive to that."}, "notes": ["O₂ is taken as no richer than at 1000 K and 1 bar, and all else is at 0 K.", "The remaining notes are on the crystal's structure and ground state.", "The gap in r²SCAN is typically 20 to 30% too narrow, by our tests."], "structure": {"cell": {"a": 12.127, "b": 4.864, "c": 5.406, "beta": 104.21}, "sites": [["Sb", "4c", 0.25, 0.25, 0], ["Sb", "4e", 0, 0.2124, 0.25], ["O", "8f", 0.0938, 0.0876, 0.9657], ["O", "8f", 0.1924, 0.4483, 0.6761]], "relaxed_in": "r²SCAN", "starting_structure": "a measured one from the Crystallography Open Database"}, "values": {"host_band_gap_eV": 3.51, "stable_charges": [4, 3, 2, 0, -1, -2], "transition_levels": [{"charges": "+4/+3", "above_valence_band_eV": 0.46, "below_conduction_band_eV": 3.06}, {"charges": "+3/+2", "above_valence_band_eV": 0.55, "below_conduction_band_eV": 2.96}, {"charges": "+2/0", "above_valence_band_eV": 1.65, "below_conduction_band_eV": 1.86}, {"charges": "0/-1", "above_valence_band_eV": 1.72, "below_conduction_band_eV": 1.79}, {"charges": "-1/-2", "above_valence_band_eV": 2.34, "below_conduction_band_eV": 1.18}], "formation_energy_with_fermi_level_at_valence_band_top_eV": {"+4": null, "+3": 1.5, "+2": 2.05, "+1": 4.27, "0": 5.36, "-1": 7.07, "-2": 9.41}, "formation_energy_with_fermi_level_in_mid_gap_eV": 5.32, "growth_for_these_energies": {"favours_the_defect": "most", "chemical_potentials_from_elements_at_0_K_eV": {"C": -0.17, "O": -1.96}, "in_equilibrium_with": ["solid CO₂ from the Materials Project", "solid Sb₂O₃ from the Materials Project"]}, "unpaired_electrons": {"+4": null, "+3": 1, "+2": 0, "0": 2, "-1": 1, "-2": 0}}, "ground_state": {"method": "r²SCAN", "program": "our DFT code", "energy_above_hull_meV_per_atom": 0, "magnetic_order": "none"}, "notes_on_the_results": {"notes": ["Charges from +4 to −2 were calculated, in a supercell of 72 atoms whose images lie 10.2 Å apart. There, at one mean-value k-point, away from Γ, VASP relaxed 26 defect structures with PBEsol, and then, with r²SCAN, the best at each charge that the defect held. A relaxation stops, often at its first step in the second functional, once it is predicted to gain under 4 meV more in the first or 8 meV in the second, and that gain is counted. One that runs out of steps may have up to 50 meV left. The size correction (after Kumagai and Oba) uses a static permittivity of 12 to 31 by axis. Of two sites it is on the one that is lowest at a charge of −2, by 0.61 eV in PBEsol. Its other charges were started only there, and on another site its levels may differ.", "Aligned by the mean electrostatic potential, HSE06's valence-band top lies 0.49 eV below r²SCAN's, and its conduction-band bottom 0.28 eV above r²SCAN's, whose gap is 2.73 eV with the supercell's settings. These values leave out spin–orbit coupling, which hardly changes the ground state's gap. Unless it is said below, a deep level stays put while those edges move, so its depth changes by that edge's shift.", "The formation energies and levels are from single points in our DFT code with r²SCAN, at the same k-point, on the structures that VASP relaxed: the perfect cell's and the defect's at charges of +4, +3, +2, +1, 0, −1 and −2, and also as the trapped hole distorts it. The elements' energies are our DFT code's too, as the chemical potentials are. The structures, the spins, the orbitals that decide which states count and the relaxation that follows a capture are VASP's. So are r²SCAN's own gap and band edges above, and the energy by which the perfect crystal traps a carrier, which therefore compares only roughly with the energies here.", "The level (+2/0) takes more than one electron at once (negative U), and there the charge +1 lies 0.57 eV higher.", "At a charge of −2, it has 4 Sb at 2.08 to 2.43 Å, where O had 2 Sb at 1.97 Å, and lies 0.4 Å off the site. At a charge of −1, with one unpaired electron and 64% of the atoms' spin on one C, it has 3 Sb at 2.11 to 2.48 Å, where O had 2 Sb at 1.97 Å, and lies 0.4 Å off the site. At a charge of 0, with two unpaired electrons and 63% of the atoms' spin on one C, it has 2 Sb at 2.12 Å, where O had 2 Sb at 1.97 Å. At a charge of +2, it has 1 O at 1.23 Å and 2 Sb at 2.12 to 2.15 Å, where O had 2 Sb at 1.97 Å, and one O atom has moved 2.2 Å towards the defect's site. At a charge of +3, with one unpaired electron, it has 1 O at 1.19 Å, where O had 2 Sb at 1.97 Å (of which 2 Sb are now 2.21 Å away), and one O atom has moved 2.4 Å towards the defect's site.", "The size correction reaches 1.7 eV, so the energy at a charge of +4 is less sure. The level (+4/+3) lies inside r²SCAN's own valence band, and would leave the gap if it moved with that edge to HSE06's. By this method, the last hole at a charge of +4 is bound hardly more deeply, if at all, than one that traps itself in the perfect crystal, which gains 0.31 eV with its self-interaction avoided. So it may belong or pass to the host, and that charge may not be stable. The charge +3 is stable by only 0.05 eV, which is within this method's error, so it may not be stable at all. Its structure at a charge of +4 isn't described here, and may differ by bonds that are broken or made. Each charge's spin was chosen at a k-point that splits degenerate levels, and in PBEsol unless another came close there, so a higher one may be the true one. Only the nearest neighbours are listed, so longer bonds may be left out. HSE06 often makes so wide a gap too narrow, by a few tenths of an eV or, in the widest, by over 2 eV, so levels may lie further from one edge or both than is given, and one just inside the true gap may be missed. The edges' error also passes into the formation energies of charged states, and of those with a shallow or localised carrier.", "With two or more holes, this defect may have a lower structure than the search found, since the atoms around it can then bond or move in more ways than were tried. So the values that this is likeliest to change aren't given, and the others are for the structures that were found."]}, "run_times": {"this_property": ["Our DFT code, r²SCAN single point (12 atoms, 60 k-points): 4 s on 4 vCPUs (AMD EPYC).", "Our DFT code, HSE06 single point with band energies (12 atoms, 60 k-points, bands at 3 k-points): 2.5 min on 16 vCPUs (Intel Xeon).", "Our DFT code, r²SCAN single point with band energies (12 atoms, 120 k-points, bands at 4 k-points): 8 s on 4 vCPUs (AMD EPYC).", "Our DFT code, r²SCAN DFPT Γ-point phonons, permittivity and Born charges with their ground state (12 atoms, 100 k-points, further k-points of its own for the field's response): 26 s on 16 vCPUs (AMD EPYC).", "pydefect, finite-size charge corrections, 41 runs: 1 to 4 s each on 4 vCPUs, summing to 98 s.", "Our DFT code, r²SCAN single point, 9 runs (72 atoms, 1 k-point): from 21 s to 52 s (spin-polarised, charged cell) on 4 vCPUs (Intel Xeon), summing to 5.1 min.", "Our DFT code, r²SCAN single point with band energies (12 atoms, 120 k-points, bands at 16 k-points): 21 s on 4 vCPUs (Intel Xeon).", "Its runs, timed or not, include those on the perfect crystal, and any on an element, but not those behind its hull of competing phases."]}}